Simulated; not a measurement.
{"series": "Ions by the loss of CO from IrBr(CO)ₙ, in the gas", "what_changes": "the number of CO ligands, n", "about": "These values are gathered from the members' own records, and the series may have further members that aren't given here. A pair of members is compared in the methods that have both. The methods disagree on it if two put it in opposite orders, each by more than any stated margin, and it's otherwise too close to tell if one is within that margin. Signs are counted likewise. A percentage is null where the mean size is within the margin. Agreement between methods doesn't show that they're right.", "quantities": [{"quantity": "the threshold at 0 K of dissociative ionisation, in eV", "methods_and_checks": ["A threshold is the least energy that an electron has to bring for the parts at rest, with no barrier or resonance calculated, and a negative one means that the step gives out energy. Single points in PySCF, in a triple-zeta basis with diffuse functions (quadruple zeta for CCSD(T)), on ωB97X-D3(BJ) structures, with a shared spin–orbit shift and, unless the value is vertical, zero-point energy. A member may never have been made. Each ion has the lowest form that any start reached. Other isomers weren't searched for, and may lie lower. The check that follows covers only the members that are marked as within it. On 16 measured thresholds of dissociative ionisation (of halomethanes, three hydrides and three carbonyls), ωB97M-V is off by a mean of 0.25 eV (2.1%), which passes the limit of 3% that was set beforehand, as do its trends."], "members": [{"member": "e⁻ + IrBr(CO) → IrBr⁺ + CO + 2 e⁻", "ωB97M-V": 11.23, "PBE0-D3(BJ)": 11.58, "r²SCAN-D4": 11.68, "B2GP-PLYP-D3(BJ)": 11.51, "CCSD(T)": 11.29}, {"member": "e⁻ + IrBr(CO)2 → IrBr(CO)⁺ + CO + 2 e⁻", "ωB97M-V": 11.28, "PBE0-D3(BJ)": 11.68, "r²SCAN-D4": 11.84, "B2GP-PLYP-D3(BJ)": 11.8, "CCSD(T)": 11.53}, {"member": "e⁻ + IrBr(CO)3 → IrBr(CO)2⁺ + CO + 2 e⁻", "ωB97M-V": 10.65, "PBE0-D3(BJ)": 10.86, "r²SCAN-D4": 10.87, "B2GP-PLYP-D3(BJ)": 11.05, "CCSD(T)": 10.81}], "agreement": {"margin": 0.05, "all methods": {"on_each_member's_sign": {"agree": 3, "disagree": 0}, "on_each_pair's_order": {"agree": 2, "disagree": 0, "too_close_to_tell": 1}}, "PBE0-D3(BJ) against ωB97M-V": {"on_each_member's_sign": {"agree": 3, "disagree": 0}, "on_each_pair's_order": {"agree": 2, "disagree": 0, "too_close_to_tell": 1}, "mean_difference": 0.32, "mean_absolute_difference_as_percent_of_the_mean_size": 2.9, "mean_absolute_difference_in_changes_between_members_as_percent_of_their_mean_size": 30.2}, "r²SCAN-D4 against ωB97M-V": {"on_each_member's_sign": {"agree": 3, "disagree": 0}, "on_each_pair's_order": {"agree": 2, "disagree": 0, "too_close_to_tell": 1}, "mean_difference": 0.41, "mean_absolute_difference_as_percent_of_the_mean_size": 3.7, "mean_absolute_difference_in_changes_between_members_as_percent_of_their_mean_size": 54.0}, "B2GP-PLYP-D3(BJ) against ωB97M-V": {"on_each_member's_sign": {"agree": 3, "disagree": 0}, "on_each_pair's_order": {"agree": 2, "disagree": 0, "too_close_to_tell": 1}, "mean_difference": 0.4, "mean_absolute_difference_as_percent_of_the_mean_size": 3.6, "mean_absolute_difference_in_changes_between_members_as_percent_of_their_mean_size": 38.1}, "CCSD(T) against ωB97M-V": {"on_each_member's_sign": {"agree": 3, "disagree": 0}, "on_each_pair's_order": {"agree": 2, "disagree": 0, "too_close_to_tell": 1}, "mean_difference": 0.157, "mean_absolute_difference_as_percent_of_the_mean_size": 1.4, "mean_absolute_difference_in_changes_between_members_as_percent_of_their_mean_size": 30.2}}}, {"quantity": "the threshold at 0 K of dissociative attachment, with the electron on what remains, in eV", "methods_and_checks": ["A threshold is the least energy that an electron has to bring for the parts at rest, with no barrier or resonance calculated, and a negative one means that the step gives out energy. Single points in PySCF, in a triple-zeta basis with diffuse functions (quadruple zeta for CCSD(T)), on ωB97X-D3(BJ) structures, with a shared spin–orbit shift and, unless the value is vertical, zero-point energy. A member may never have been made. Each ion has the lowest form that any start reached. Other isomers weren't searched for, and may lie lower. Thresholds of attachment aren't checked against measurements."], "members": [{"member": "e⁻ + IrBr(CO) → IrBr⁻ + CO", "note": "The doublet of IrBr⁻ lies too close to its quartet to be sure of its spin.", "ωB97M-V": 0.5, "PBE0-D3(BJ)": 0.86, "r²SCAN-D4": 0.87, "B2GP-PLYP-D3(BJ)": 0.73, "CCSD(T)": 0.42}, {"member": "e⁻ + IrBr(CO)2 → IrBr(CO)⁻ + CO", "ωB97M-V": -0.95, "PBE0-D3(BJ)": -0.52, "r²SCAN-D4": -0.38, "B2GP-PLYP-D3(BJ)": -0.68, "CCSD(T)": -0.86}, {"member": "e⁻ + IrBr(CO)3 → IrBr(CO)2⁻ + CO", "ωB97M-V": -0.59, "PBE0-D3(BJ)": -0.52, "r²SCAN-D4": -0.6, "B2GP-PLYP-D3(BJ)": -0.65, "CCSD(T)": -0.7}], "agreement": {"margin": 0.05, "all methods": {"on_each_member's_sign": {"agree": 3, "disagree": 0}, "on_each_pair's_order": {"agree": 2, "disagree": 1}}, "PBE0-D3(BJ) against ωB97M-V": {"on_each_member's_sign": {"agree": 3, "disagree": 0}, "on_each_pair's_order": {"agree": 2, "disagree": 0, "too_close_to_tell": 1}, "mean_difference": 0.287, "mean_absolute_difference_as_percent_of_the_mean_size": 42.2, "mean_absolute_difference_in_changes_between_members_as_percent_of_their_mean_size": 24.8}, "r²SCAN-D4 against ωB97M-V": {"on_each_member's_sign": {"agree": 3, "disagree": 0}, "on_each_pair's_order": {"agree": 2, "disagree": 1}, "mean_difference": 0.31, "mean_absolute_difference_as_percent_of_the_mean_size": 46.6, "mean_absolute_difference_in_changes_between_members_as_percent_of_their_mean_size": 40.0}, "B2GP-PLYP-D3(BJ) against ωB97M-V": {"on_each_member's_sign": {"agree": 3, "disagree": 0}, "on_each_pair's_order": {"agree": 2, "disagree": 0, "too_close_to_tell": 1}, "mean_difference": 0.147, "mean_absolute_difference_as_percent_of_the_mean_size": 27.5, "mean_absolute_difference_in_changes_between_members_as_percent_of_their_mean_size": 22.8}, "CCSD(T) against ωB97M-V": {"on_each_member's_sign": {"agree": 3, "disagree": 0}, "on_each_pair's_order": {"agree": 3, "disagree": 0}, "mean_difference": -0.0333, "mean_absolute_difference_as_percent_of_the_mean_size": 13.7, "mean_absolute_difference_in_changes_between_members_as_percent_of_their_mean_size": 13.8}}}]}